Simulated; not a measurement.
{"material": "amorphous Ge₀.₉La₀.₁O₁.₄₂N₀.₃₅ on GaN", "family": "amorphous insulators on GaN and silicon carbide", "design": {"channel": "GaN", "host": "Ge", "guest": "La", "share": 0.1, "nitrogen": 0.2}, "what": "one periodic stack of amorphous Ge₀.₉La₀.₁O₁.₄₂N₀.₃₅ and GaN(0001), with two interfaces", "formula": "Ga120La4Ge37H18N136O65", "method": "Quenched from the melt with the learned potential PET-MAD, and partly relaxed in r²SCAN with the channel's inner planes held. The barriers use this stack's line-up, HSE06 edges for the channel, and dielectric-dependent PBE0 edges for the vibrating glass. The channel is two mirrored halves, whose backs are capped with hydrogen and face each other across a gap.", "check_against_measurements": {"summary": "Barriers for holes were compared with 18 photoemission values from three groups, mostly of simple oxides on GaN. A change of insulator within one group's values was 0.63 eV off, against 1.03 eV for predicting no change, but among the metal oxides alone it was hardly better than predicting no change. Barriers for electrons failed the same check (1.6 eV off, no better than no change), and oxynitrides, the interface's own dipole and the other properties are unchecked.", "properties": {"barrier for holes": {"bar": "missed, with an error in a change of 0.63 eV, where 0.5 was allowed and predicting no change gives 1.03", "least_change_taken_as_resolved": "0.65 eV"}}, "failed": {"barrier for electrons": "an error in a change of 1.63 eV, against a bar of 0.50 and 1.60 for predicting no change"}}, "known_limit": "Against 12 measured cases on GaN and SiC, ten of this method's conduction edges were within about 0.8 eV, as often high as low. MgO's was about 3 eV too low, and that of an oxide of Al and Ti 1.5 eV too high. So a change in the barrier for electrons between insulators was no better than predicting none.", "caveats": ["By our own rule, a cell is partly crystallised if its cations' strongest Bragg peak is over half a perfect crystal's. Glassy ones have 0.15 to 0.4 of it, and some lie between.", "The hybrid's gaps of these glasses can miss those of real films by about 2 eV either way. Silica's is 9.9 eV against a measured 8.9 (Afanas'ev and Stesmans, 2000), and MgO's barriers on GaN are 2.3 eV for holes and 0.1 for electrons, against a measured 1.2 and 2.8 (Supardan and colleagues, 2019)."], "quench_ps": 13.8, "partly_crystallised": false, "strongest_bragg_peak_of_the_cations": 0.207, "barriers_ev": {"electrons": 1.01, "holes": 0.862}, "r2scan_gap_at_one_k_point_ev": 0.041, "largest_force_left_ev_angstrom": 0.234, "structure_from_learned_potential": {"lattice_angstrom": [[9.567, 5.524, 0.0], [-9.567, 5.524, 0.0], [0.0, 0.0, 47.928]], "sites_fractional": [["Ga", 0.0062, 0.5041, 0.5855], ["Ga", 0.1707, 0.8362, 0.5846], ["Ga", 0.0015, 0.0042, 0.5874], ["Ga", 0.1712, 0.3347, 0.5852], ["Ga", 0.3361, 0.6708, 0.5869], ["Ga", 0.3369, 0.1647, 0.5832], ["Ga", 0.501, 0.498, 0.5864], ["Ga", 0.6677, 0.8331, 0.5878], ["Ga", 0.5011, 0.9993, 0.5861], ["Ga", 0.6698, 0.3289, 0.5874], ["Ga", 0.8351, 0.6658, 0.579], ["Ga", 0.8406, 0.1703, 0.5867], ["N", 0.1706, 0.6695, 0.571], ["N", 0.3362, 0.9997, 0.5702], ["N", 0.1681, 0.1668, 0.5715], ["N", 0.3368, 0.5029, 0.5728], ["N", 0.5028, 0.8334, 0.5725], ["N", 0.5071, 0.3354, 0.5722], ["N", 0.6667, 0.6639, 0.5722], ["N", 0.8335, 0.9997, 0.5729], ["N", 0.6712, 0.1652, 0.5726], ["N", 0.8351, 0.4985, 0.572], ["N", 0.0006, 0.8367, 0.5726], ["N", 0.0069, 0.3381, 0.5717], ["Ga", 0.1677, 0.6669, 0.5313], ["Ga", 0.3343, 0.9999, 0.5307], ["Ga", 0.1665, 0.1666, 0.5313], ["Ga", 0.3334, 0.5007, 0.5319], ["Ga", 0.5001, 0.8334, 0.5321], ["Ga", 0.5017, 0.3341, 0.5317], ["Ga", 0.6648, 0.6665, 0.5311], ["Ga", 0.8329, 0.9999, 0.5323], ["Ga", 0.6671, 0.166, 0.532], ["Ga", 0.8333, 0.4978, 0.5309], ["Ga", 0.0019, 0.8359, 0.531], ["Ga", 0.0009, 0.3337, 0.5314], ["N", 0.0, 0.5, 0.5179], ["N", 0.1667, 0.8333, 0.5179], ["N", 0.0, 0.0, 0.5179], ["N", 0.1667, 0.3333, 0.5179], ["N", 0.3333, 0.6667, 0.5179], ["N", 0.3333, 0.1667, 0.5179], ["N", 0.5, 0.5, 0.5179], ["N", 0.6667, 0.8333, 0.5179], ["N", 0.5, 0.0, 0.5179], ["N", 0.6667, 0.3333, 0.5179], ["N", 0.8333, 0.6667, 0.5179], ["N", 0.8333, 0.1667, 0.5179], ["Ga", 0.0, 0.5, 0.477], ["Ga", 0.1667, 0.8333, 0.477], ["Ga", 0.0, 0.0, 0.477], ["Ga", 0.1667, 0.3333, 0.477], ["Ga", 0.3333, 0.6667, 0.477], ["Ga", 0.3333, 0.1667, 0.477], ["Ga", 0.5, 0.5, 0.477], ["Ga", 0.6667, 0.8333, 0.477], ["Ga", 0.5, 0.0, 0.477], ["Ga", 0.6667, 0.3333, 0.477], ["Ga", 0.8333, 0.6667, 0.477], ["Ga", 0.8333, 0.1667, 0.477], ["N", 0.1667, 0.6667, 0.4637], ["N", 0.3333, 1.0, 0.4637], ["N", 0.1667, 0.1667, 0.4637], ["N", 0.3333, 0.5, 0.4637], ["N", 0.5, 0.8333, 0.4637], ["N", 0.5, 0.3333, 0.4637], ["N", 0.6667, 0.6667, 0.4637], ["N", 0.8333, 1.0, 0.4637], ["N", 0.6667, 0.1667, 0.4637], ["N", 0.8333, 0.5, 0.4637], ["N", 0.0, 0.8333, 0.4637], ["N", 1.0, 0.3333, 0.4637], ["Ga", 0.1667, 0.6667, 0.4228], ["Ga", 0.3333, 1.0, 0.4228], ["Ga", 0.1667, 0.1667, 0.4228], ["Ga", 0.3333, 0.5, 0.4228], ["Ga", 0.5, 0.8333, 0.4228], ["Ga", 0.5, 0.3333, 0.4228], ["Ga", 0.6667, 0.6667, 0.4228], ["Ga", 0.8333, 1.0, 0.4228], ["Ga", 0.6667, 0.1667, 0.4228], ["Ga", 0.8333, 0.5, 0.4228], ["Ga", 0.0, 0.8333, 0.4228], ["Ga", 1.0, 0.3333, 0.4228], ["N", 0.0, 0.5, 0.4095], ["N", 0.1667, 0.8333, 0.4095], ["N", 0.0, 0.0, 0.4095], ["N", 0.1667, 0.3333, 0.4095], ["N", 0.3333, 0.6667, 0.4095], ["N", 0.3333, 0.1667, 0.4095], ["N", 0.5, 0.5, 0.4095], ["N", 0.6667, 0.8333, 0.4095], ["N", 0.5, 0.0, 0.4095], ["N", 0.6667, 0.3333, 0.4095], ["N", 0.8333, 0.6667, 0.4095], ["N", 0.8333, 0.1667, 0.4095], ["Ga", 0.0, 0.5, 0.3687], ["Ga", 0.1667, 0.8333, 0.3687], ["Ga", 0.0, 0.0, 0.3687], ["Ga", 0.1667, 0.3333, 0.3687], ["Ga", 0.3333, 0.6667, 0.3687], ["Ga", 0.3333, 0.1667, 0.3687], ["Ga", 0.5, 0.5, 0.3687], ["Ga", 0.6667, 0.8333, 0.3687], ["Ga", 0.5, 0.0, 0.3687], ["Ga", 0.6667, 0.3333, 0.3687], ["Ga", 0.8333, 0.6667, 0.3687], ["Ga", 0.8333, 0.1667, 0.3687], ["N", 0.1667, 0.6667, 0.3553], ["N", 0.3333, 1.0, 0.3553], ["N", 0.1667, 0.1667, 0.3553], ["N", 0.3333, 0.5, 0.3553], ["N", 0.5, 0.8333, 0.3553], ["N", 0.5, 0.3333, 0.3553], ["N", 0.6667, 0.6667, 0.3553], ["N", 0.8333, 1.0, 0.3553], ["N", 0.6667, 0.1667, 0.3553], ["N", 0.8333, 0.5, 0.3553], ["N", 0.0, 0.8333, 0.3553], ["N", 1.0, 0.3333, 0.3553], ["H", 0.3333, 1.0, 0.334], ["H", 0.1667, 0.1667, 0.334], ["H", 0.3333, 0.5, 0.334], ["H", 0.5, 0.8333, 0.334], ["H", 0.6667, 0.6667, 0.334], ["H", 0.6667, 0.1667, 0.334], ["H", 0.8333, 0.5, 0.334], ["H", 0.0, 0.8333, 0.334], ["H", 1.0, 0.3333, 0.334], ["Ga", 0.999, 0.5062, 0.0006], ["Ga", 0.1664, 0.8346, 0.0019], ["Ga", 0.9988, 0.9993, 0.9993], ["Ga", 0.1666, 0.3323, 0.0], ["Ga", 0.3238, 0.6562, 0.9986], ["Ga", 0.3304, 0.1639, 0.9998], ["Ga", 0.5032, 0.5016, 0.9981], ["Ga", 0.6617, 0.8313, 0.0009], ["Ga", 0.4964, 0.9933, 0.0002], ["Ga", 0.6646, 0.3331, 0.9986], ["Ga", 0.8343, 0.6698, 0.0007], ["Ga", 0.8351, 0.1691, 0.0003], ["N", 0.1672, 0.6668, 0.0143], ["N", 0.3347, 0.0012, 0.0138], ["N", 0.1653, 0.1672, 0.0137], ["N", 0.3343, 0.4963, 0.0127], ["N", 0.4927, 0.8245, 0.0136], ["N", 0.4986, 0.3323, 0.012], ["N", 0.6659, 0.6675, 0.0137], ["N", 0.8298, 0.9988, 0.0127], ["N", 0.6636, 0.1647, 0.0126], ["N", 0.8282, 0.4988, 0.0139], ["N", 0.9998, 0.8364, 0.0146], ["N", 0.0038, 0.3385, 0.0135], ["Ga", 0.1672, 0.6665, 0.0544], ["Ga", 0.3338, 0.0004, 0.0542], ["Ga", 0.1666, 0.1668, 0.054], ["Ga", 0.334, 0.4998, 0.0536], ["Ga", 0.4987, 0.8317, 0.054], ["Ga", 0.5002, 0.3336, 0.0533], ["Ga", 0.6666, 0.6665, 0.0541], ["Ga", 0.8332, 0.9997, 0.0537], ["Ga", 0.6662, 0.1667, 0.0535], ["Ga", 0.8324, 0.4997, 0.0541], ["Ga", 0.9998, 0.834, 0.0545], ["Ga", 0.0011, 0.3344, 0.054], ["N", 0.0, 0.5, 0.0675], ["N", 0.1667, 0.8333, 0.0675], ["N", 0.0, 0.0, 0.0675], ["N", 0.1667, 0.3333, 0.0675], ["N", 0.3333, 0.6667, 0.0675], ["N", 0.3333, 0.1667, 0.0675], ["N", 0.5, 0.5, 0.0675], ["N", 0.6667, 0.8333, 0.0675], ["N", 0.5, 0.0, 0.0675], ["N", 0.6667, 0.3333, 0.0675], ["N", 0.8333, 0.6667, 0.0675], ["N", 0.8333, 0.1667, 0.0675], ["Ga", 0.0, 0.5, 0.1084], ["Ga", 0.1667, 0.8333, 0.1084], ["Ga", 0.0, 0.0, 0.1084], ["Ga", 0.1667, 0.3333, 0.1084], ["Ga", 0.3333, 0.6667, 0.1084], ["Ga", 0.3333, 0.1667, 0.1084], ["Ga", 0.5, 0.5, 0.1084], ["Ga", 0.6667, 0.8333, 0.1084], ["Ga", 0.5, 0.0, 0.1084], ["Ga", 0.6667, 0.3333, 0.1084], ["Ga", 0.8333, 0.6667, 0.1084], ["Ga", 0.8333, 0.1667, 0.1084], ["N", 0.1667, 0.6667, 0.1217], ["N", 0.3333, 1.0, 0.1217], ["N", 0.1667, 0.1667, 0.1217], ["N", 0.3333, 0.5, 0.1217], ["N", 0.5, 0.8333, 0.1217], ["N", 0.5, 0.3333, 0.1217], ["N", 0.6667, 0.6667, 0.1217], ["N", 0.8333, 1.0, 0.1217], ["N", 0.6667, 0.1667, 0.1217], ["N", 0.8333, 0.5, 0.1217], ["N", 0.0, 0.8333, 0.1217], ["N", 1.0, 0.3333, 0.1217], ["Ga", 0.1667, 0.6667, 0.1626], ["Ga", 0.3333, 1.0, 0.1626], ["Ga", 0.1667, 0.1667, 0.1626], ["Ga", 0.3333, 0.5, 0.1626], ["Ga", 0.5, 0.8333, 0.1626], ["Ga", 0.5, 0.3333, 0.1626], ["Ga", 0.6667, 0.6667, 0.1626], ["Ga", 0.8333, 1.0, 0.1626], ["Ga", 0.6667, 0.1667, 0.1626], ["Ga", 0.8333, 0.5, 0.1626], ["Ga", 0.0, 0.8333, 0.1626], ["Ga", 1.0, 0.3333, 0.1626], ["N", 0.0, 0.5, 0.1759], ["N", 0.1667, 0.8333, 0.1759], ["N", 0.0, 0.0, 0.1759], ["N", 0.1667, 0.3333, 0.1759], ["N", 0.3333, 0.6667, 0.1759], ["N", 0.3333, 0.1667, 0.1759], ["N", 0.5, 0.5, 0.1759], ["N", 0.6667, 0.8333, 0.1759], ["N", 0.5, 0.0, 0.1759], ["N", 0.6667, 0.3333, 0.1759], ["N", 0.8333, 0.6667, 0.1759], ["N", 0.8333, 0.1667, 0.1759], ["Ga", 0.0, 0.5, 0.2168], ["Ga", 0.1667, 0.8333, 0.2168], ["Ga", 0.0, 0.0, 0.2168], ["Ga", 0.1667, 0.3333, 0.2168], ["Ga", 0.3333, 0.6667, 0.2168], ["Ga", 0.3333, 0.1667, 0.2168], ["Ga", 0.5, 0.5, 0.2168], ["Ga", 0.6667, 0.8333, 0.2168], ["Ga", 0.5, 0.0, 0.2168], ["Ga", 0.6667, 0.3333, 0.2168], ["Ga", 0.8333, 0.6667, 0.2168], ["Ga", 0.8333, 0.1667, 0.2168], ["N", 0.1667, 0.6667, 0.2301], ["N", 0.3333, 1.0, 0.2301], ["N", 0.1667, 0.1667, 0.2301], ["N", 0.3333, 0.5, 0.2301], ["N", 0.5, 0.8333, 0.2301], ["N", 0.5, 0.3333, 0.2301], ["N", 0.6667, 0.6667, 0.2301], ["N", 0.8333, 1.0, 0.2301], ["N", 0.6667, 0.1667, 0.2301], ["N", 0.8333, 0.5, 0.2301], ["N", 0.0, 0.8333, 0.2301], ["N", 1.0, 0.3333, 0.2301], ["H", 0.3333, 1.0, 0.2514], ["H", 0.1667, 0.1667, 0.2514], ["H", 0.3333, 0.5, 0.2514], ["H", 0.5, 0.8333, 0.2514], ["H", 0.6667, 0.6667, 0.2514], ["H", 0.6667, 0.1667, 0.2514], ["H", 0.8333, 0.5, 0.2514], ["H", 0.0, 0.8333, 0.2514], ["H", 1.0, 0.3333, 0.2514], ["Ge", 0.6997, 0.6164, 0.8881], ["N", 0.8225, 0.2079, 0.7215], ["N", 0.8906, 0.2159, 0.6245], ["Ge", 0.9639, 0.0179, 0.6971], ["Ge", 0.6462, 0.3339, 0.9225], ["Ge", 0.7586, 0.1013, 0.8481], ["O", 0.7994, 0.6831, 0.8594], ["O", 0.3227, 0.006, 0.6737], ["O", 0.5175, 0.8925, 0.7649], ["N", 0.328, 0.2883, 0.6747], ["La", 0.2957, 0.9329, 0.9217], ["N", 0.3837, 0.1502, 0.8319], ["O", 0.0951, 0.4839, 0.8167], ["O", 0.834, 0.2354, 0.8223], ["La", 0.5295, 0.6691, 0.6599], ["O", 0.4394, 0.8342, 0.9133], ["O", 0.5246, 0.5047, 0.8758], ["Ge", 0.3953, 0.49, 0.8116], ["O", 0.1775, 0.6465, 0.7694], ["N", 0.4305, 0.8995, 0.8217], ["Ge", 0.1974, 0.6059, 0.6973], ["Ge", 0.5381, 0.8193, 0.8331], ["O", 0.9978, 0.0239, 0.6253], ["Ge", 0.6392, 0.4369, 0.7011], ["O", 0.5252, 0.6695, 0.8145], ["O", 0.687, 0.1163, 0.664], ["Ge", 0.9957, 0.6856, 0.947], ["Ge", 0.6847, 0.6719, 0.947], ["O", 0.3267, 0.9943, 0.8755], ["N", 0.2856, 0.45, 0.7811], ["Ge", 0.2228, 0.4821, 0.9356], ["O", 0.2994, 0.7484, 0.72], ["O", 0.0905, 0.7971, 0.7261], ["Ge", 0.2145, 0.3423, 0.6918], ["O", 0.4811, 0.9977, 0.6238], ["Ge", 0.8758, 0.3498, 0.9476], ["O", 0.1956, 0.3343, 0.9583], ["O", 0.7903, 0.7134, 0.7246], ["O", 0.2256, 0.3287, 0.7285], ["O", 0.4821, 0.2288, 0.9105], ["O", 0.892, 0.1744, 0.8748], ["Ge", 0.4386, 0.0337, 0.8469], ["Ge", 0.3334, 0.0011, 0.6362], ["O", 0.6444, 0.7856, 0.6237], ["O", 0.4714, 0.945, 0.9631], ["O", 0.6821, 0.726, 0.9126], ["O", 0.2791, 0.0747, 0.7193], ["Ge", 0.8623, 0.1729, 0.7589], ["O", 0.2856, 0.929, 0.7704], ["N", 0.3435, 0.1582, 0.6219], ["O", 0.8378, 0.4977, 0.815], ["N", 0.1806, 0.8433, 0.6236], ["O", 0.5152, 0.4224, 0.8108], ["Ge", 0.1672, 0.1565, 0.9465], ["Ge", 0.3986, 0.2018, 0.6965], ["O", 0.7015, 0.332, 0.6246], ["Ge", 0.8829, 0.3834, 0.7079], ["O", 0.6859, 0.33, 0.9595], ["O", 0.0489, 0.3919, 0.9199], ["O", 0.5401, 0.1553, 0.7849], ["Ge", 0.9137, 0.8331, 0.7499], ["Ge", 0.365, 0.3791, 0.7526], ["O", 0.0115, 0.0377, 0.962], ["O", 0.5459, 0.9681, 0.7068], ["O", 0.18, 0.1403, 0.9114], ["Ge", 0.3977, 0.5587, 0.8731], ["O", 0.9551, 0.4544, 0.865], ["Ge", 0.9227, 0.4171, 0.8287], ["N", 0.7875, 0.3018, 0.9144], ["Ge", 0.4708, 0.8342, 0.7307], ["Ge", 0.4489, 0.2376, 0.7998], ["O", 0.6125, 0.1156, 0.8605], ["Ge", 0.1358, 0.4795, 0.7817], ["Ge", 0.3427, 0.302, 0.6379], ["O", 0.184, 0.308, 0.6252], ["O", 0.7849, 0.4598, 0.7195], ["La", 0.7699, 0.6558, 0.8126], ["O", 0.314, 0.6659, 0.6253], ["O", 0.8641, 0.2041, 0.9633], ["O", 0.0171, 0.5407, 0.6227], ["O", 0.3423, 0.2354, 0.7725], ["N", 0.0379, 0.1924, 0.6796], ["O", 0.8867, 0.3957, 0.6712], ["N", 0.2757, 0.5182, 0.6806], ["Ge", 0.1675, 0.6826, 0.6362], ["O", 0.631, 0.8029, 0.961], ["O", 0.3075, 0.1466, 0.9618], ["Ge", 0.0118, 0.1736, 0.6407], ["O", 0.7192, 0.513, 0.9139], ["O", 0.4382, 0.7234, 0.8634], ["O", 0.5392, 0.5205, 0.9602], ["O", 0.9812, 0.0019, 0.7337], ["N", 0.7197, 0.9328, 0.8363], ["O", 0.6323, 0.5604, 0.6812], ["Ge", 0.9229, 0.3302, 0.8903], ["Ge", 0.1771, 0.9208, 0.6993], ["N", 0.9798, 0.7716, 0.7771], ["O", 0.0388, 0.9253, 0.6819], ["O", 0.5712, 0.2688, 0.6841], ["O", 0.3091, 0.4354, 0.8452], ["O", 0.5349, 0.7217, 0.7221], ["N", 0.3206, 0.6343, 0.9581], ["O", 0.3106, 0.4846, 0.9044], ["O", 0.1596, 0.7036, 0.6728], ["O", 0.4691, 0.468, 0.6249], ["O", 0.0538, 0.4998, 0.718], ["Ge", 0.6428, 0.6885, 0.7436], ["O", 0.783, 0.9513, 0.6907], ["Ge", 0.4731, 0.8016, 0.9461], ["Ge", 0.7891, 0.2719, 0.6454], ["Ge", 0.1309, 0.7731, 0.7626], ["O", 0.7539, 0.8045, 0.7699], ["O", 0.9856, 0.3532, 0.7649], ["O", 0.1475, 0.8216, 0.9645], ["La", 0.3372, 0.2311, 0.8758], ["Ge", 0.4427, 0.9689, 0.7864], ["N", 0.8461, 0.6986, 0.9617], ["Ge", 0.7195, 0.0714, 0.6964], ["N", 0.9888, 0.5224, 0.9615], ["O", 0.4786, 0.347, 0.723], ["O", 0.5382, 0.5292, 0.7595], ["O", 0.065, 0.7397, 0.9144]]}, "structure_after_r2scan": {"lattice_angstrom": [[9.567, 5.524, 0.0], [-9.567, 5.524, 0.0], [0.0, 0.0, 47.928]], "sites_fractional": [["Ga", 0.0052, 0.5035, 0.586], ["Ga", 0.1688, 0.8353, 0.5844], ["Ga", 0.9996, 0.0038, 0.5869], ["Ga", 0.1688, 0.334, 0.5848], ["Ga", 0.3351, 0.6707, 0.5872], ["Ga", 0.3351, 0.1648, 0.5828], ["Ga", 0.4994, 0.4974, 0.5867], ["Ga", 0.6652, 0.8318, 0.5881], ["Ga", 0.4998, 0.9995, 0.5855], ["Ga", 0.6683, 0.3296, 0.5869], ["Ga", 0.8342, 0.6659, 0.5792], ["Ga", 0.837, 0.1696, 0.5865], ["N", 0.1696, 0.6687, 0.5714], ["N", 0.3344, 0.9994, 0.5702], ["N", 0.1666, 0.1671, 0.5713], ["N", 0.3356, 0.5028, 0.5732], ["N", 0.501, 0.833, 0.5727], ["N", 0.5054, 0.3359, 0.5722], ["N", 0.6653, 0.6636, 0.5726], ["N", 0.8308, 0.9988, 0.573], ["N", 0.6693, 0.1657, 0.5724], ["N", 0.8352, 0.4988, 0.5723], ["N", 0.9997, 0.8367, 0.5725], ["N", 0.0047, 0.3373, 0.572], ["Ga", 0.1677, 0.6667, 0.5313], ["Ga", 0.3341, 0.9999, 0.5305], ["Ga", 0.1662, 0.1667, 0.531], ["Ga", 0.3333, 0.5008, 0.5319], ["Ga", 0.4999, 0.8333, 0.532], ["Ga", 0.5016, 0.3343, 0.5315], ["Ga", 0.6646, 0.6665, 0.5312], ["Ga", 0.8323, 0.9998, 0.5322], ["Ga", 0.667, 0.1661, 0.5318], ["Ga", 0.8335, 0.4979, 0.531], ["Ga", 0.0017, 0.8359, 0.5309], ["Ga", 0.0007, 0.3338, 0.5314], ["N", 0.0, 0.5, 0.5179], ["N", 0.1667, 0.8333, 0.5179], ["N", 0.0, 0.0, 0.5179], ["N", 0.1667, 0.3333, 0.5179], ["N", 0.3333, 0.6667, 0.5179], ["N", 0.3333, 0.1667, 0.5179], ["N", 0.5, 0.5, 0.5179], ["N", 0.6667, 0.8333, 0.5179], ["N", 0.5, 0.0, 0.5179], ["N", 0.6667, 0.3333, 0.5179], ["N", 0.8333, 0.6667, 0.5179], ["N", 0.8333, 0.1667, 0.5179], ["Ga", 0.0, 0.5, 0.477], ["Ga", 0.1667, 0.8333, 0.477], ["Ga", 0.0, 0.0, 0.477], ["Ga", 0.1667, 0.3333, 0.477], ["Ga", 0.3333, 0.6667, 0.477], ["Ga", 0.3333, 0.1667, 0.477], ["Ga", 0.5, 0.5, 0.477], ["Ga", 0.6667, 0.8333, 0.477], ["Ga", 0.5, 0.0, 0.477], ["Ga", 0.6667, 0.3333, 0.477], ["Ga", 0.8333, 0.6667, 0.477], ["Ga", 0.8333, 0.1667, 0.477], ["N", 0.1667, 0.6667, 0.4637], ["N", 0.3333, 1.0, 0.4637], ["N", 0.1667, 0.1667, 0.4637], ["N", 0.3333, 0.5, 0.4637], ["N", 0.5, 0.8333, 0.4637], ["N", 0.5, 0.3333, 0.4637], ["N", 0.6667, 0.6667, 0.4637], ["N", 0.8333, 1.0, 0.4637], ["N", 0.6667, 0.1667, 0.4637], ["N", 0.8333, 0.5, 0.4637], ["N", 0.0, 0.8333, 0.4637], ["N", 1.0, 0.3333, 0.4637], ["Ga", 0.1667, 0.6667, 0.4228], ["Ga", 0.3333, 1.0, 0.4228], ["Ga", 0.1667, 0.1667, 0.4228], ["Ga", 0.3333, 0.5, 0.4228], ["Ga", 0.5, 0.8333, 0.4228], ["Ga", 0.5, 0.3333, 0.4228], ["Ga", 0.6667, 0.6667, 0.4228], ["Ga", 0.8333, 1.0, 0.4228], ["Ga", 0.6667, 0.1667, 0.4228], ["Ga", 0.8333, 0.5, 0.4228], ["Ga", 0.0, 0.8333, 0.4228], ["Ga", 1.0, 0.3333, 0.4228], ["N", 0.0, 0.5, 0.4095], ["N", 0.1667, 0.8333, 0.4095], ["N", 0.0, 0.0, 0.4095], ["N", 0.1667, 0.3333, 0.4095], ["N", 0.3333, 0.6667, 0.4095], ["N", 0.3333, 0.1667, 0.4095], ["N", 0.5, 0.5, 0.4095], ["N", 0.6667, 0.8333, 0.4095], ["N", 0.5, 0.0, 0.4095], ["N", 0.6667, 0.3333, 0.4095], ["N", 0.8333, 0.6667, 0.4095], ["N", 0.8333, 0.1667, 0.4095], ["Ga", 0.0, 0.5, 0.3687], ["Ga", 0.1667, 0.8333, 0.3687], ["Ga", 0.0, 0.0, 0.3687], ["Ga", 0.1667, 0.3333, 0.3687], ["Ga", 0.3333, 0.6667, 0.3687], ["Ga", 0.3333, 0.1667, 0.3687], ["Ga", 0.5, 0.5, 0.3687], ["Ga", 0.6667, 0.8333, 0.3687], ["Ga", 0.5, 0.0, 0.3687], ["Ga", 0.6667, 0.3333, 0.3687], ["Ga", 0.8333, 0.6667, 0.3687], ["Ga", 0.8333, 0.1667, 0.3687], ["N", 0.1667, 0.6667, 0.3553], ["N", 0.3333, 1.0, 0.3553], ["N", 0.1667, 0.1667, 0.3553], ["N", 0.3333, 0.5, 0.3553], ["N", 0.5, 0.8333, 0.3553], ["N", 0.5, 0.3333, 0.3553], ["N", 0.6667, 0.6667, 0.3553], ["N", 0.8333, 1.0, 0.3553], ["N", 0.6667, 0.1667, 0.3553], ["N", 0.8333, 0.5, 0.3553], ["N", 0.0, 0.8333, 0.3553], ["N", 1.0, 0.3333, 0.3553], ["H", 0.3333, 1.0, 0.334], ["H", 0.1667, 0.1667, 0.334], ["H", 0.3333, 0.5, 0.334], ["H", 0.5, 0.8333, 0.334], ["H", 0.6667, 0.6667, 0.334], ["H", 0.6667, 0.1667, 0.334], ["H", 0.8333, 0.5, 0.334], ["H", 0.0, 0.8333, 0.334], ["H", 1.0, 0.3333, 0.334], ["Ga", 0.999, 0.5061, 0.0005], ["Ga", 0.1662, 0.8346, 0.0016], ["Ga", 0.9984, 0.9998, 0.9997], ["Ga", 0.1669, 0.3325, 0.0], ["Ga", 0.3239, 0.6557, 0.9986], ["Ga", 0.3302, 0.1635, 0.9999], ["Ga", 0.5031, 0.5012, 0.9981], ["Ga", 0.6612, 0.8314, 0.0009], ["Ga", 0.4958, 0.9929, 0.0001], ["Ga", 0.6641, 0.3326, 0.9985], ["Ga", 0.8337, 0.67, 0.0006], ["Ga", 0.8349, 0.1691, 0.0004], ["N", 0.1672, 0.6667, 0.014], ["N", 0.3342, 0.0006, 0.0137], ["N", 0.1653, 0.1677, 0.0137], ["N", 0.3345, 0.4963, 0.0126], ["N", 0.4925, 0.8243, 0.0134], ["N", 0.4987, 0.3325, 0.0119], ["N", 0.6656, 0.6676, 0.0136], ["N", 0.8294, 0.9988, 0.0127], ["N", 0.6633, 0.1646, 0.0124], ["N", 0.828, 0.499, 0.0137], ["N", 0.9996, 0.8361, 0.0145], ["N", 0.004, 0.3389, 0.0133], ["Ga", 0.1672, 0.6666, 0.0543], ["Ga", 0.3337, 0.0003, 0.0542], ["Ga", 0.1666, 0.167, 0.0541], ["Ga", 0.3339, 0.4997, 0.0536], ["Ga", 0.4985, 0.8317, 0.054], ["Ga", 0.5002, 0.3336, 0.0533], ["Ga", 0.6665, 0.6666, 0.0541], ["Ga", 0.833, 0.9997, 0.0539], ["Ga", 0.6659, 0.1666, 0.0536], ["Ga", 0.8323, 0.4996, 0.0541], ["Ga", 0.9998, 0.8339, 0.0545], ["Ga", 0.0013, 0.3346, 0.0541], ["N", 0.0, 0.5, 0.0675], ["N", 0.1667, 0.8333, 0.0675], ["N", 0.0, 0.0, 0.0675], ["N", 0.1667, 0.3333, 0.0675], ["N", 0.3333, 0.6667, 0.0675], ["N", 0.3333, 0.1667, 0.0675], ["N", 0.5, 0.5, 0.0675], ["N", 0.6667, 0.8333, 0.0675], ["N", 0.5, 0.0, 0.0675], ["N", 0.6667, 0.3333, 0.0675], ["N", 0.8333, 0.6667, 0.0675], ["N", 0.8333, 0.1667, 0.0675], ["Ga", 0.0, 0.5, 0.1084], ["Ga", 0.1667, 0.8333, 0.1084], ["Ga", 0.0, 0.0, 0.1084], ["Ga", 0.1667, 0.3333, 0.1084], ["Ga", 0.3333, 0.6667, 0.1084], ["Ga", 0.3333, 0.1667, 0.1084], ["Ga", 0.5, 0.5, 0.1084], ["Ga", 0.6667, 0.8333, 0.1084], ["Ga", 0.5, 0.0, 0.1084], ["Ga", 0.6667, 0.3333, 0.1084], ["Ga", 0.8333, 0.6667, 0.1084], ["Ga", 0.8333, 0.1667, 0.1084], ["N", 0.1667, 0.6667, 0.1217], ["N", 0.3333, 1.0, 0.1217], ["N", 0.1667, 0.1667, 0.1217], ["N", 0.3333, 0.5, 0.1217], ["N", 0.5, 0.8333, 0.1217], ["N", 0.5, 0.3333, 0.1217], ["N", 0.6667, 0.6667, 0.1217], ["N", 0.8333, 1.0, 0.1217], ["N", 0.6667, 0.1667, 0.1217], ["N", 0.8333, 0.5, 0.1217], ["N", 0.0, 0.8333, 0.1217], ["N", 1.0, 0.3333, 0.1217], ["Ga", 0.1667, 0.6667, 0.1626], ["Ga", 0.3333, 1.0, 0.1626], ["Ga", 0.1667, 0.1667, 0.1626], ["Ga", 0.3333, 0.5, 0.1626], ["Ga", 0.5, 0.8333, 0.1626], ["Ga", 0.5, 0.3333, 0.1626], ["Ga", 0.6667, 0.6667, 0.1626], ["Ga", 0.8333, 1.0, 0.1626], ["Ga", 0.6667, 0.1667, 0.1626], ["Ga", 0.8333, 0.5, 0.1626], ["Ga", 0.0, 0.8333, 0.1626], ["Ga", 1.0, 0.3333, 0.1626], ["N", 0.0, 0.5, 0.1759], ["N", 0.1667, 0.8333, 0.1759], ["N", 0.0, 0.0, 0.1759], ["N", 0.1667, 0.3333, 0.1759], ["N", 0.3333, 0.6667, 0.1759], ["N", 0.3333, 0.1667, 0.1759], ["N", 0.5, 0.5, 0.1759], ["N", 0.6667, 0.8333, 0.1759], ["N", 0.5, 0.0, 0.1759], ["N", 0.6667, 0.3333, 0.1759], ["N", 0.8333, 0.6667, 0.1759], ["N", 0.8333, 0.1667, 0.1759], ["Ga", 0.0, 0.5, 0.2168], ["Ga", 0.1667, 0.8333, 0.2168], ["Ga", 0.0, 0.0, 0.2168], ["Ga", 0.1667, 0.3333, 0.2168], ["Ga", 0.3333, 0.6667, 0.2168], ["Ga", 0.3333, 0.1667, 0.2168], ["Ga", 0.5, 0.5, 0.2168], ["Ga", 0.6667, 0.8333, 0.2168], ["Ga", 0.5, 0.0, 0.2168], ["Ga", 0.6667, 0.3333, 0.2168], ["Ga", 0.8333, 0.6667, 0.2168], ["Ga", 0.8333, 0.1667, 0.2168], ["N", 0.1667, 0.6667, 0.2301], ["N", 0.3333, 1.0, 0.2301], ["N", 0.1667, 0.1667, 0.2301], ["N", 0.3333, 0.5, 0.2301], ["N", 0.5, 0.8333, 0.2301], ["N", 0.5, 0.3333, 0.2301], ["N", 0.6667, 0.6667, 0.2301], ["N", 0.8333, 1.0, 0.2301], ["N", 0.6667, 0.1667, 0.2301], ["N", 0.8333, 0.5, 0.2301], ["N", 0.0, 0.8333, 0.2301], ["N", 1.0, 0.3333, 0.2301], ["H", 0.3333, 1.0, 0.2514], ["H", 0.1667, 0.1667, 0.2514], ["H", 0.3333, 0.5, 0.2514], ["H", 0.5, 0.8333, 0.2514], ["H", 0.6667, 0.6667, 0.2514], ["H", 0.6667, 0.1667, 0.2514], ["H", 0.8333, 0.5, 0.2514], ["H", 0.0, 0.8333, 0.2514], ["H", 1.0, 0.3333, 0.2514], ["Ge", 0.6976, 0.615, 0.887], ["N", 0.8208, 0.1997, 0.7197], ["N", 0.8807, 0.213, 0.6249], ["Ge", 0.9504, 0.0079, 0.6953], ["Ge", 0.6449, 0.3339, 0.9218], ["Ge", 0.7568, 0.1074, 0.8481], ["O", 0.7899, 0.6845, 0.8575], ["O", 0.3124, 0.002, 0.6728], ["O", 0.5174, 0.8923, 0.7645], ["N", 0.3182, 0.2847, 0.675], ["La", 0.294, 0.937, 0.9213], ["N", 0.3951, 0.1625, 0.8322], ["O", 0.0897, 0.4686, 0.8167], ["O", 0.8204, 0.2367, 0.8218], ["La", 0.5124, 0.6641, 0.6592], ["O", 0.4336, 0.8322, 0.913], ["O", 0.5212, 0.5009, 0.8757], ["Ge", 0.3968, 0.4952, 0.8095], ["O", 0.1433, 0.6368, 0.7719], ["N", 0.4369, 0.909, 0.8206], ["Ge", 0.187, 0.6015, 0.699], ["Ge", 0.534, 0.8189, 0.8319], ["O", 0.9909, 0.0216, 0.6248], ["Ge", 0.6049, 0.4017, 0.707], ["O", 0.527, 0.6745, 0.8133], ["O", 0.6726, 0.1166, 0.6642], ["Ge", 0.9944, 0.6864, 0.9462], ["Ge", 0.6811, 0.6725, 0.9466], ["O", 0.3236, 0.9966, 0.8747], ["N", 0.2878, 0.461, 0.7792], ["Ge", 0.2223, 0.4803, 0.9347], ["O", 0.2948, 0.7283, 0.7237], ["O", 0.0857, 0.7723, 0.7236], ["Ge", 0.2012, 0.3365, 0.6914], ["O", 0.4804, 0.0006, 0.6234], ["Ge", 0.8704, 0.3464, 0.9475], ["O", 0.1937, 0.3325, 0.9578], ["O", 0.8143, 0.733, 0.7196], ["O", 0.211, 0.3226, 0.7281], ["O", 0.479, 0.2302, 0.9103], ["O", 0.8925, 0.1777, 0.874], ["Ge", 0.4402, 0.0387, 0.8468], ["Ge", 0.3318, 0.0021, 0.6353], ["O", 0.6331, 0.7801, 0.6242], ["O", 0.4689, 0.9438, 0.9629], ["O", 0.6781, 0.7227, 0.9119], ["O", 0.238, 0.0481, 0.7167], ["Ge", 0.8716, 0.1659, 0.7548], ["O", 0.28, 0.9247, 0.7692], ["N", 0.3368, 0.1569, 0.6217], ["O", 0.8426, 0.5042, 0.8136], ["N", 0.1788, 0.8419, 0.6237], ["O", 0.5175, 0.4293, 0.8075], ["Ge", 0.1646, 0.1543, 0.9468], ["Ge", 0.3694, 0.1749, 0.6953], ["O", 0.6942, 0.3329, 0.6245], ["Ge", 0.8687, 0.3778, 0.7083], ["O", 0.6853, 0.3308, 0.9591], ["O", 0.0471, 0.393, 0.9196], ["O", 0.5309, 0.1563, 0.7824], ["Ge", 0.895, 0.8398, 0.7493], ["Ge", 0.3517, 0.3694, 0.7517], ["O", 0.0091, 0.0346, 0.9623], ["O", 0.5345, 0.9694, 0.7077], ["O", 0.177, 0.1332, 0.9117], ["Ge", 0.3977, 0.5586, 0.8719], ["O", 0.9505, 0.4557, 0.8646], ["Ge", 0.9201, 0.4185, 0.8283], ["N", 0.7836, 0.297, 0.9142], ["Ge", 0.4706, 0.829, 0.7306], ["Ge", 0.4445, 0.24, 0.7987], ["O", 0.6093, 0.111, 0.8623], ["Ge", 0.1315, 0.4777, 0.7813], ["Ge", 0.3338, 0.2986, 0.6379], ["O", 0.1775, 0.3067, 0.6251], ["O", 0.7591, 0.434, 0.7234], ["La", 0.77, 0.6578, 0.8099], ["O", 0.3161, 0.6696, 0.6264], ["O", 0.8636, 0.2038, 0.9634], ["O", 0.0191, 0.5374, 0.6237], ["O", 0.3188, 0.2319, 0.7753], ["N", 0.0289, 0.184, 0.6786], ["O", 0.87, 0.3941, 0.672], ["N", 0.2572, 0.5117, 0.6802], ["Ge", 0.1667, 0.683, 0.6369], ["O", 0.629, 0.8021, 0.9607], ["O", 0.3053, 0.1448, 0.9619], ["Ge", 0.0038, 0.1709, 0.64], ["O", 0.7231, 0.5128, 0.9122], ["O", 0.4436, 0.7268, 0.863], ["O", 0.5382, 0.5195, 0.9599], ["O", 0.9602, 0.0125, 0.7328], ["N", 0.7185, 0.9386, 0.8349], ["O", 0.5951, 0.5484, 0.6972], ["Ge", 0.9211, 0.3327, 0.8901], ["Ge", 0.1538, 0.8926, 0.6962], ["N", 0.9788, 0.7915, 0.7754], ["O", 0.0154, 0.9053, 0.6803], ["O", 0.5495, 0.2595, 0.6837], ["O", 0.3122, 0.4399, 0.8434], ["O", 0.5401, 0.7315, 0.7164], ["N", 0.3194, 0.6312, 0.9578], ["O", 0.3057, 0.4814, 0.9028], ["O", 0.161, 0.7116, 0.6743], ["O", 0.464, 0.4669, 0.6258], ["O", 0.0379, 0.4957, 0.7185], ["Ge", 0.6377, 0.6613, 0.7315], ["O", 0.7704, 0.9452, 0.6877], ["Ge", 0.4695, 0.8007, 0.9456], ["Ge", 0.7795, 0.2707, 0.6453], ["Ge", 0.1207, 0.7749, 0.7605], ["O", 0.7235, 0.7767, 0.7636], ["O", 0.9871, 0.3408, 0.764], ["O", 0.1456, 0.8205, 0.9642], ["La", 0.3318, 0.2322, 0.8759], ["Ge", 0.4391, 0.97, 0.7847], ["N", 0.8431, 0.6966, 0.9613], ["Ge", 0.7061, 0.0622, 0.6951], ["N", 0.9833, 0.5216, 0.9611], ["O", 0.4449, 0.2971, 0.7261], ["O", 0.5277, 0.5176, 0.753], ["O", 0.063, 0.741, 0.9137]]}, "definitions": "The barrier for holes is the channel's valence edge less the insulator's, and that for electrons is the insulator's conduction edge less the channel's. By our own rule, the glass's valence edge passes over one filled level for every 20 anions, which in oxides usually puts it 0.2 to 0.7 eV under the highest, and with nitrogen can put it further. Its conduction edge passes over up to as many empty levels that are spread over fewer than ten atoms.", "run_times": ["r²SCAN and HSE06 on the channel's crystal (4 atoms): 11 s on 16 vCPUs (Intel Xeon).", "melt, quench and vibrations of the glass with PET-MAD, 6 runs (111 atoms): 2,369 to 2,764 s each on 4 vCPUs (AMD EPYC).", "r²SCAN relaxation of the glass in the DFT code, 6 runs (111 atoms): 261 to 869 s each on 16 vCPUs (AMD EPYC, Intel Xeon).", "levels of the glass in the DFT code, once with HSE06 and twice with dielectric-dependent PBE0, 6 runs (111 atoms): 520 to 758 s each on 16 vCPUs (AMD EPYC, Intel Xeon).", "melt and quench of the insulator on the channel with PET-MAD, 10 runs (290 atoms): 1,099 to 2,039 s each on 16 vCPUs (AMD EPYC).", "r²SCAN relaxation of the stack in the DFT code, 10 runs (380 atoms): 411 to 968 s each on 16 vCPUs (AMD EPYC, Intel Xeon)."]}